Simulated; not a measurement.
{"formula": "CaZn3O4", "space_group": "Cm", "property": "orbital make-up of the electronic states", "method": {"name": "r²SCAN, with Löwdin's projections of the states", "program": "our DFT code", "known_error": "In our tests on 61 crystals, our DFT code and VASP agreed within 0.05 eV on a centre and 1 point on a share nine times in ten, but another choice of orbitals often changes a share by 10 to 60% of itself, and typically moves a centre by 0.1 eV, or by 0.3 for an early metal's d and 0.7 for a metal's p."}, "notes": ["Our DFT code projects the states on free atoms' orbitals, made orthogonal by Löwdin's method, and our own script averages over energy, so counts and shares are approximate.", "A shell's centre is the mean energy of the middle 80% of its filled states, over all its element's atoms, and its marks are the means around their 10% and 90% points. Its count includes its share of the bonds, so a formally empty shell has one too.", "What a shell has below the lowest energy that is counted, as in the 2s bands of N, O and F, is left out, so its count can be short.", "In our tests against measurement (in arXiv:1505.05245 and arXiv:2007.11150), r²SCAN put the d states of Zn and Cd 1.6 to 3.2 eV too high.", "Energies are from the valence-band top, and states are counted down to −12 eV, or −17 for Zn 3d. A shell may have gaps between its marks, so its centre is a mean and needn't be a level. Weight in a distant band can pull a mark far out, and the centre too.", "The shares of the highest filled and the lowest empty state are means over any states that are degenerate with them. Those within 0.3 eV can differ, since a flatter band nearby can outweigh that state.", "The empty d shell of Ca is projected on for the shares, and not for the counts.", "The d shell of Ca is wide enough to take in part of the neighbours' states, so its weight in the filled states can be too high.", "The remaining notes are on the crystal's structure and ground state.", "The gap of an oxide of Zn, Cd, In or tetravalent Sn in r²SCAN is often half the real one."], "caution": "Some of these results are doubtful; see the notes after them.", "values": {"filled_shells": {"Zn 3d": {"electrons_per_atom": 9.9, "centre_eV": -4.37, "lower_mark_eV": -5.2, "upper_mark_eV": -2.1}, "O 2p": {"electrons_per_atom": 5.4, "centre_eV": -2.17, "lower_mark_eV": -5.1, "upper_mark_eV": -0.4}}, "shares_within_0.3_eV_of_the_valence_band_top_percent": {"O 2p": 77, "Zn 3d": 19, "Ca 3d": 2, "the rest": 2}, "shares_within_0.3_eV_of_the_conduction_band_bottom_percent": {"O 2p": 7, "Zn 3d": 1, "the rest": 92}, "shares_of_the_highest_filled_state_percent": {"O 2p": 75, "Zn 3d": 21, "Ca 3d": 2, "the rest": 1}, "shares_of_the_lowest_empty_state_percent": {"O 2p": 2, "the rest": 98}}, "structure": {"cell": {"a": 12.103, "b": 3.374, "c": 5.784, "beta": 117.89}, "sites": [["Ca", "2a", 0, 0, 0], ["Zn", "2a", 0.2402, 0, 0.8913], ["Zn", "2a", 0.5006, 0, 0.4877], ["Zn", "2a", 0.7557, 0, 0.4133], ["O", "2a", 0.0552, 0, 0.6887], ["O", "2a", 0.3087, 0, 0.2922], ["O", "2a", 0.5742, 0, 0.2545], ["O", "2a", 0.7935, 0, 0.7895]], "relaxed_in": "r²SCAN", "starting_structure": "a calculated one from the Alexandria database"}, "ground_state": {"method": "r²SCAN", "program": "our DFT code", "energy_above_hull_meV_per_atom": 100, "magnetic_order": "none"}, "notes_on_the_results": {"notes": ["The rest of the states lies in shells that aren't named, such as most elements' outer s, or in no orbital, as between the atoms. At the conduction-band bottom it is so large that the named shells are a poor description. Most metals' empty p shells aren't projected on, so their neighbours' counts and shares take in part of that weight.", "The remaining notes are on the crystal's structure and ground state.", "Learned potentials relaxed some other structures of this formula and put them higher, and DFT didn't calculate them, so one may still be lower."]}, "run_times": {"this_property": ["Our DFT code, r²SCAN single point with density of states, 2 runs (8 atoms, 320 k-points, 3,179-point k-mesh for the density of states): 29 to 33 s each on 16 vCPUs (AMD EPYC).", "Of these, the runs added for the analysis of the shells (methods run: r²SCAN) used 7.7 vCPU-minutes.", "Of these, the runs added for the analysis of the band edges (methods run: r²SCAN) used 8.8 vCPU-minutes.", "A calculation may also rest on runs that weren't added for it."]}}